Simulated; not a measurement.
{"property": "core-level binding energies and their shifts (XPS)", "surface": "Ru(0001), with a quarter layer of O in hcp hollows (2×2)", "species": "SF4 (sulfur tetrafluoride), after a reaction on the surface. It is split into F3S (bonded to the surface's Ru) and F (bonded to the surface's Ru). Within the adsorbate 1 S–F bond opened.", "structure_from": "r²SCAN+rVV10 in our DFT code relaxed it, after a search with a learned potential. That search was for the whole adsorbate and met this product on the way, so other products may lie lower, and the barrier to it wasn't calculated. In that functional it lies at -1.92 eV from the clean slab and the free adsorbate.", "series": ["Core levels of the products of the adsorption of fluorinating gases on Ru(0001), with a quarter layer of O in hcp hollows (2×2), changing the gas", "Core levels of the products of the adsorption of compounds of S on Ru(0001), with a quarter layer of O in hcp hollows (2×2), changing the ligands", "Core levels of the products of the adsorption of the compounds MF4 on Ru(0001), with a quarter layer of O in hcp hollows (2×2), changing the central atom M", "Core levels of the products of the adsorption of SF4 on the metals, nitrides and oxides that meet in selective deposition, changing the surface", "Core levels of the products of the adsorption of SF4 on Ru(0001), changing how the surface is ended"], "slab": "The slab was cut from the bulk crystal, with 4 atomic layers. The lowest 2 are held at the bulk's places. Here its cell has 64 Ru, 4 O, S and 4 F in all, on 1.01 nm², which makes 0.99 of the added species per nm².", "definition": "A binding energy is the energy that takes one electron out of that atom's core shell, with the other electrons relaxed and the nuclei held, as in the main line of an X-ray photoelectron spectrum (XPS). It counts from the Fermi level. For a shift from a gas, the clean face's work function is added. A shift is this line less the other, so that a positive one is a higher binding energy. Its initial-state part is the change in the depth of the shell's Kohn–Sham level without a hole, and its final-state part is the rest, which is negative where the hole is better screened. Satellites, multiplets and vibrations are left out.", "method": "Plane-wave PAW DFT in VASP 6.6.1, in r²SCAN, RPBE and PBEsol, all on that one structure, with a cutoff of 450 eV, real-space projectors, Gaussian smearing of 0.15 eV, a shifted 3×3 mesh, and the Coulomb kernel cut off across the vacuum. The PAW files are Ru, O, S_GW and F. Each energy is the difference of two self-consistent total energies, with and without the hole (ΔSCF). The hole is spherical and has no spin, and the rest of the core is frozen. The runs have no spin. The electron goes to the Fermi level. Our own classical correction, for a charge and its mirror image with the calculated dipole, takes out the repulsion of the hole's periodic images. Charges are Bader's, from critic2, and count the hole's own. They're only a rough guide to a shift, since a hole makes its atom's basin swell, and the border between two atoms of one element moves easily. So a species' gain of Bader electrons overstates what the hole draws from the slab, most of all where its atom is bonded to the surface. A bond here is a distance within about 0.4 Å of the sum of two covalent radii.", "scale": "The calculation gives only differences, so each functional is made to match one measured line of each element, which no shift depends on: S 2p3/2 at 170.2 eV in H2S gas (as given by Jolly, 1980); F 1s at 694.31 eV in HF gas (as given by Beach, 1985); Ru 3d5/2 at 280 eV from the Fermi level in ruthenium (as given by the X-Ray Data Booklet).", "known_errors": "Our lab check was on faces of metals, clean and with atoms or small molecules. r²SCAN missed 19 measured shifts of the substrate's own top atoms by 0.07 eV on average, or 20% of their mean size (RPBE by 0.06 eV and PBEsol by 0.06 eV), and by 0.1 at most, and had the right sign in 15 of the 15 of 0.2 eV or more. It missed 34 binding energies by 0.20 eV on average, or 0.05% (RPBE by 0.26 eV and PBEsol by 0.27 eV), and by 0.7 at most. In a change of those from one species or surface to another it missed by 0.29 eV, or 23% of the changes' mean size. That met our own marks. It had no case like this one, with such a species on this sort of substrate, so these values' errors may be larger. On the molecules by which we chose the PAW files, r²SCAN's shifts differed on average from those of all-electron PySCF, whose whole core relaxes, by 0.29 eV for S (6%; 6 molecules; 0.05 eV in the final-state part alone), 0.03 eV for F (3%; 8 molecules; 0.01 eV in the final-state part alone) and 0.34 eV for Ru (5%; 3 molecules; 0.07 eV in the final-state part alone). In tests on Al, Cu or Ru, a line moved by 0.02 eV on average and 0.07 at most with the holes twice as far apart, at the same coverage (6 holes, in PBEsol); by 0.01 eV on average and 0.02 at most with a finer k-mesh (6 holes, in PBEsol); by 0.04 eV on average and 0.14 at most with a cutoff of 600 eV and exact projectors (6 holes, in r²SCAN). At the top of a tall species the holes' distance moved one by 0.11 eV. No thicker slab of a metal was tested. No shift of a surface species from a free molecule was checked against measurements, and such a one also has the error of the face's vacuum level. The lines are for this coverage, and include the field of the species in the other cells. In three PBEsol tests outside metals, a quarter of the coverage moved a line by 0.14 to 0.37 eV, or 14 to 27% of the species' change to the vacuum level. A line also depends on its structure: bonds 0.02 Å shorter moved one molecule's Hf 4f by 0.22 eV.", "substrate": {"about": "Its own lines are of a hole in a supercell of 96 atoms of the bulk crystal, at the slab's calculated lattice. The scales' crystals have lattices of their own, so even a pure metal's line can differ a little from the one that sets its scale.", "binding_energy_eV": {"Ru 3d5/2": {"r²SCAN": 279.99, "RPBE": 280.0, "PBEsol": 279.99}}, "clean_face's_work_function_eV": {"r²SCAN": 5.21, "RPBE": 5.02, "PBEsol": 5.3}, "work_function_with_the_species_in_r²SCAN_eV": 5.34}, "lines": [{"line": "S 2p3/2", "atom": "S1", "which_is": "S in F3S, bonded to 3 F, and to Ru of the surface", "atoms_like_it_with_itself": 1, "bond_lengths_ang": {"F": [1.58, 1.59, 1.59], "surface Ru": [2.02]}, "height_over_the_clean_face's_outermost_heavy_atom_ang": 1.1, "binding_energy_eV": {"r²SCAN": 167.16, "RPBE": 166.98, "PBEsol": 166.97}, "shifts": [{"from": "free SF4's S bonded to 4 F", "eV": {"r²SCAN": -5.04, "RPBE": -4.99, "PBEsol": -4.77}, "initial-state_part_in_r²SCAN_eV": -0.39, "final-state_part_in_r²SCAN_eV": -4.65}], "in_r²SCAN": {"bader_charge_without_and_with_the_hole_e": [2.0, 1.32], "species'_gain_of_bader_electrons_with_the_hole": 1.09, "correction_for_the_hole's_images_already_included_eV": 0.0}}, {"line": "F 1s", "atom": "F2", "which_is": "F, bonded to 3 Ru of the surface", "atoms_like_it_with_itself": 1, "bond_lengths_ang": {"surface Ru": [2.19, 2.26, 2.28]}, "height_over_the_clean_face's_outermost_heavy_atom_ang": 0.5, "binding_energy_eV": {"r²SCAN": 683.02, "RPBE": 683.04, "PBEsol": 683.17}, "shifts": [{"from": "free SF4's F bonded to S (the mean of 4 such atoms, at 693.94 eV in r²SCAN, which lie from 692.80 to 695.08)", "eV": {"r²SCAN": -5.7, "RPBE": -5.64, "PBEsol": -5.41}, "initial-state_part_in_r²SCAN_eV": -1.52, "final-state_part_in_r²SCAN_eV": -4.18}], "in_r²SCAN": {"bader_charge_without_and_with_the_hole_e": [-0.64, -0.04], "species'_gain_of_bader_electrons_with_the_hole": 0.48, "correction_for_the_hole's_images_already_included_eV": -0.01}}, {"line": "F 1s", "atom": "F3", "which_is": "F in F3S, bonded to S", "atoms_like_it_with_itself": 3, "bond_lengths_ang": {"S": [1.59]}, "height_over_the_clean_face's_outermost_heavy_atom_ang": 1.9, "binding_energy_eV": {"r²SCAN": 686.09, "RPBE": 685.98, "PBEsol": 686.04}, "shifts": [{"from": "free SF4's F bonded to S (the mean of 4 such atoms, at 693.94 eV in r²SCAN, which lie from 692.80 to 695.08)", "eV": {"r²SCAN": -2.64, "RPBE": -2.7, "PBEsol": -2.55}, "initial-state_part_in_r²SCAN_eV": 0.52, "final-state_part_in_r²SCAN_eV": -3.16}], "in_r²SCAN": {"bader_charge_without_and_with_the_hole_e": [-0.67, 0.0], "species'_gain_of_bader_electrons_with_the_hole": 0.74, "correction_for_the_hole's_images_already_included_eV": -0.04}}, {"line": "Ru 3d5/2", "atom": "Ru4", "which_is": "surface Ru bonded to O and 9 Ru, and to F of the species", "atoms_like_it_with_itself": 3, "bond_lengths_ang": {"O": [2.02], "Ru": "2.56 to 2.86", "species F": [2.26]}, "height_over_the_clean_face's_outermost_heavy_atom_ang": -1.2, "binding_energy_eV": {"r²SCAN": 280.22, "RPBE": 280.2, "PBEsol": 280.21}, "shifts": [{"from": "the substrate's own line", "eV": {"r²SCAN": 0.23, "RPBE": 0.2, "PBEsol": 0.21}, "initial-state_part_in_r²SCAN_eV": 0.28, "final-state_part_in_r²SCAN_eV": -0.05}], "in_r²SCAN": {"bader_charge_without_and_with_the_hole_e": [0.39, 0.06], "range_of_the_like_atoms'_initial-state_shifts_from_this_one_eV": [-0.03, 0.07], "correction_for_the_hole's_images_already_included_eV": 0.0}}, {"line": "Ru 3d5/2", "atom": "Ru5", "which_is": "surface Ru bonded to 9 Ru, and to S of the species", "atoms_like_it_with_itself": 1, "bond_lengths_ang": {"Ru": "2.71 to 2.82", "species S": [2.02]}, "height_over_the_clean_face's_outermost_heavy_atom_ang": -0.9, "binding_energy_eV": {"r²SCAN": 279.95, "RPBE": 279.93, "PBEsol": 279.91}, "shifts": [{"from": "the substrate's own line", "eV": {"r²SCAN": -0.05, "RPBE": -0.06, "PBEsol": -0.08}, "initial-state_part_in_r²SCAN_eV": -0.28, "final-state_part_in_r²SCAN_eV": 0.23}], "in_r²SCAN": {"bader_charge_without_and_with_the_hole_e": [0.01, -0.29], "correction_for_the_hole's_images_already_included_eV": 0.0}}], "agreement_of_the_functionals": {"shifts_whose_sign_they_agree_on": 4, "shifts_whose_sign_they_disagree_on": 0, "other_shifts_within_0.1_eV_of_zero_in_one_or_more": 1, "their_mean_span": "0.15 eV, or 6% of the shifts' mean size"}, "clean_face's_top_atoms'_binding_energies_in_r²SCAN_eV": ["Ru bonded to O and 9 Ru, 1.1 Å deep: 280.10", "Ru bonded to 9 Ru, 1.2 Å deep: 279.49", "Ru bonded to 12 Ru, 3.2 Å deep: 280.20"], "structure": {"about": "In Å, with z along the outward normal. The atoms with lines are numbered, and the rest of the species and the slab's nearest atoms follow.", "cell_ang": [[10.788, 0.0, 0.0], [-5.394, 9.343, 0.0], [0.0, 0.0, 20.0]], "atoms": ["S1 0.00 0.00 0.00", "F2 -0.04 -3.25 -0.57", "F3 0.60 1.20 0.86", "Ru4 -1.32 -2.43 -2.25", "Ru5 -0.02 -0.03 -2.02", "F -1.31 -0.05 0.90", "F 0.73 -1.06 0.91", "O -2.77 -1.61 -1.11", "Ru -0.03 -4.65 -2.25", "Ru 1.27 -2.43 -2.25", "Ru -1.36 -3.93 -4.33", "Ru -0.02 -1.62 -4.35", "Ru -2.71 -1.61 -4.34", "Ru -2.74 -4.73 -2.33", "Ru -1.45 2.26 -2.23", "Ru 1.41 2.26 -2.23", "Ru -2.74 0.05 -2.23", "Ru 2.69 0.05 -2.23", "Ru -1.39 0.74 -4.33", "Ru 1.34 0.74 -4.33", "O -0.02 3.10 -1.10", "Ru -4.16 -2.43 -2.24", "O 2.72 -1.60 -1.12", "O -0.02 -6.31 -1.11", "Ru -2.71 4.62 -2.33"]}, "run_times": ["the ground state of a slab in VASP, in PBEsol and then RPBE and then r²SCAN (73 atoms): 2,196 s on 16 vCPUs (Intel Xeon).", "a core hole of a slab in VASP, in PBEsol and then RPBE and then r²SCAN, 5 runs (73 atoms): 1,552 to 2,737 s each on 16 vCPUs (AMD EPYC, Intel Xeon)."]}